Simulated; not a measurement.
{"formula": "SrO", "space_group": "Fm-3m", "property": "lattice thermal conductivity", "of": {"temperature_K": 300}, "method": {"name": "the phonons' Boltzmann equation with three-phonon, four-phonon and isotope scattering, and wave-like tunnelling between branches, on forces from r²SCAN", "program": "The DFT code, phono3py 4.13 and FourPhonon 1.3, with our own scripts for the force constants", "known_error": "In our test of r²SCAN near 300 K on 44 crystals that are bonded in three dimensions, it lay typically 13% above single crystals' measured values and 50% above polycrystals', and one in ten was off by a factor of 2."}, "notes": ["The conductivity is a mean over directions, for the perfect lattice as it is at 0 K, whether or not that survives to this temperature.", "The force constants were fitted to the forces in 72 randomly displaced supercells, with Born charges found by perturbation theory with r²SCAN.", "The strongest bonds set the cubic forces' share, which says little of a loosely held atom.", "The carriers' medians are weighted by the heat that each mode carries, and that of the free path needn't be the product of the other two. These medians follow whichever modes still carry the heat, so more scattering can raise them.", "Branches are counted from the lowest at each wavevector.", "The phonons' mesh has 9,261 wavevectors, and a listed mode's share of the heat is that of all its equivalent wavevectors together. The modes nearest Γ also stand for the longer waves that the mesh misses, so their shares, and those of the lowest frequencies, depend on the mesh.", "Tunnelling between branches is in the conductivity, and is left out of the shares of the heat and of the medians. Tunnelling isn't calculated again for any figure in grains, with one isotope or without four-phonon scattering.", "The grains' walls are taken to scatter every phonon.", "Wavevectors q are in the reciprocal axes of the conventional cell.", "The remaining notes are on the crystal's structure and ground state.", "The gap in r²SCAN is typically 20 to 30% too narrow, by our tests."], "caution": "The crystal's structure or ground state is in some doubt; see the notes after the results.", "structure": {"cell": {"a": 5.16}, "sites": [["Sr", "4a", 0, 0, 0], ["O", "4b", 0.5, 0.5, 0.5]], "relaxed_in": "r²SCAN", "starting_structure": "a measured one from the Crystallography Open Database"}, "values": {"conductivity_W_per_m_K": 13, "isotopically_pure_conductivity_W_per_m_K": 13, "conductivity_in_100_nm_grains_W_per_m_K": 6.5, "lattice_thermal_diffusivity_mm2_per_s": 6.1, "isochoric_heat_capacity_MJ_per_m3_K": 2.17, "heat_carriers": {"median_free_path_nm": 99, "median_speed_km_per_s": 3.2, "median_lifetime_ps": 27, "percent_of_heat_capacity_that_carries_half_the_heat": 0.52}, "frequency_below_which_heat_is_carried_cm-1": {"50%": 51, "90%": 158}, "percent_of_heat_by_frequency_cm-1": {"0 to 25": 12, "25 to 50": 34, "50 to 75": 15, "75 to 100": 10, "100 to 125": 11, "125 to 150": 7, "150 to 175": 3, "175 to 200": 3, "200 to 225": 1, "over 225": 4}, "percent_of_heat_by_branch": {"1": 28, "2": 33, "3": 34, "4": 1, "5": 1, "6": 2}, "modes_that_carry_the_most_heat": [{"branch": 3, "at": "q = (1/21, 1/21, 1/21)", "equivalent_wavevectors": 8, "frequency_cm-1": 31, "speed_km_per_s": 5.8, "lifetime_ps": 310, "percent_of_heat": 14.6}, {"branch": 2, "at": "q = (2/21, 0, 0)", "equivalent_wavevectors": 6, "frequency_cm-1": 20, "speed_km_per_s": 3.3, "lifetime_ps": 490, "percent_of_heat": 5.3}, {"branch": 1, "at": "q = (2/21, 0, 0)", "equivalent_wavevectors": 6, "frequency_cm-1": 20, "speed_km_per_s": 3.3, "lifetime_ps": 490, "percent_of_heat": 5.3}, {"branch": 1, "at": "q = (2/21, 2/21, 0)", "equivalent_wavevectors": 12, "frequency_cm-1": 29, "speed_km_per_s": 3.3, "lifetime_ps": 240, "percent_of_heat": 4.4}, {"branch": 1, "at": "q = (4/21, 2/21, 0)", "equivalent_wavevectors": 24, "frequency_cm-1": 45, "speed_km_per_s": 3.2, "lifetime_ps": 110, "percent_of_heat": 3.0}, {"branch": 3, "at": "q = (2/21, 2/21, 0)", "equivalent_wavevectors": 12, "frequency_cm-1": 50, "speed_km_per_s": 5.7, "lifetime_ps": 50, "percent_of_heat": 2.6}, {"branch": 1, "at": "q = (1/7, 1/21, 1/21)", "equivalent_wavevectors": 24, "frequency_cm-1": 34, "speed_km_per_s": 3.2, "lifetime_ps": 84, "percent_of_heat": 2.6}, {"branch": 3, "at": "q = (2/21, 0, 0)", "equivalent_wavevectors": 6, "frequency_cm-1": 37, "speed_km_per_s": 5.8, "lifetime_ps": 53, "percent_of_heat": 1.8}], "heat_capacity_weighted_anharmonic_linewidth_percent_of_frequency": 2.9, "cubic_forces_at_classical_thermal_displacements_percent_of_harmonic": 16, "four_phonon_percent_of_heat_carrying_phonons_scattering": 12, "tunnelling_percent_of_conductivity": 1}, "measured": ["The measured thermal conductivity of the lattice is 12 W/(m K), at 300 K (quoted by Toher et al., arXiv:1407.7789, 2014).", "Defects scatter too, so a real sample's value tends to lie below a perfect crystal's.", "Measured: thermal conductivity 0.12 W/(cm K) (rocksalt, 298 K).", "Measured: thermal conductivity 12 W/(m K) (300 K).", "Measured: thermal conductivity 10 W/(m K) (ceramic, 298 K)."], "ground_state": {"method": "r²SCAN", "program": "dft", "energy_above_hull_meV_per_atom": 0, "magnetic_order": "none"}, "notes_on_the_results": {"notes": ["The conductivity would be 15% higher without four-phonon scattering, and 1% lower in the relaxation-time approximation.", "Our own correction for the longest sound waves, which phono3py's mesh samples poorly, gives 13% of the conductivity.", "A separate calculation of its harmonic spectrum, by frozen waves, found no imaginary mode at its own wavevectors.", "The remaining notes are on the crystal's structure and ground state.", "Learned potentials relaxed some other structures of this formula and put them higher, and DFT didn't calculate them, so one may still be lower."]}, "run_times": {"this_property": ["Drawing of randomly displaced supercells: 1 s on 4 vCPUs (AMD EPYC).", "r²SCAN single point, 76 runs: from 3 s (16 atoms, 8 k-points) to 33 s (30 atoms, 18 k-points) on 4 vCPUs, summing to 13 min.", "r²SCAN DFPT permittivity and Born charges with their ground state (2 atoms, 7×7×7 k-mesh, 8×8×8 k-mesh for the field's response in a reduced basis): 13 s on 4 vCPUs (Intel Xeon).", "phono3py and FourPhonon, phonon Boltzmann transport with three-phonon scattering and randomly sampled four-phonon processes, after a fit of force constants to given forces (2 atoms, 9,261 three-phonon q-points): 84 s on 16 vCPUs (Intel Xeon).", "Together these used 75 vCPU-minutes."]}}